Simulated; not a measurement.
{"material": "phosphorene on PtO₂", "family": "stacked monolayers of unlike semiconductors", "design": {"first": "PtO2", "second": "phosphorene"}, "what": "The band offsets of one monolayer on another. The barrier for an electron is the second sheet's conduction edge less the first's, and for a hole the first's valence edge less the second's. Where a sheet's two faces are of different elements, the one named last faces the other sheet. A polar sheet's free structure may be given either way up. No sheet's stability was tested. Structures are Cartesian, in Å.", "method": "The programs are VASP 6.6.1 (our patched build r9) and our DFT code, both without spin polarisation. Each free sheet is relaxed in r²SCAN+rVV10 in VASP, within its structure type, after a rough relaxation in PBEsol. Its band edges against the vacuum are from HSE06 in VASP, plus a shift by spin–orbit coupling. Its r²SCAN edges, which are given for comparison, are also VASP's, without the coupling. The free sheet of PtO₂ has VASP's harder PAW datasets O_h and Pt_sv_GW, in our patched build r10, with cutoffs of 1,100 eV for its relaxation and 800 eV for its bands. For PtO₂, the spin–orbit shift is from r²SCAN in VASP. For phosphorene, the spin–orbit shift is from r²SCAN in VASP. A slightly strained common cell gives the spacing, the binding and the dipole that joining makes, which is added to the offsets. The cell is fitted to PtO₂ as relaxed with VASP's standard PAW datasets O and Pt, which VASP also uses for the stack. The stack is relaxed in r²SCAN+rVV10 in VASP, with no dipole correction, and then in our DFT code, with a dipole correction, to forces of 0.03 eV/Å. Its binding and dipole are from single points in r²SCAN+rVV10 in our DFT code, with a dipole correction and without spin–orbit coupling. The common cell stands for a twisted or incommensurate stack, on which the spacing and binding depend. The sheets' mixing of states and screening of each other are left out, as are excitons, and an alloy is one ordered cell. The check against measurements used only VASP, with spin–orbit shifts from r²SCAN, so the steps in our DFT code and the harder datasets are untested against measurement.", "check_against_measurements": {"summary": "No barrier for electrons was scored against a measurement in this family. Five between dichalcogenides of Mo, W or Pt were missed by 0.07 eV on average (Baranowski 2017, Li 2021, Catanzaro 2023, Zhao 2024, Zhang 2025). The one that was found for another sheet, from MoS₂ into BN, is converted from two measurements for holes that disagree (Xing 2020, Huberich 2026), and the calculation is 1.3 eV under their mean. The barrier for holes failed its check, mostly through doubtful measurements that it missed by up to 2.8 eV, as from WSe₂ into SnS₂ (Zribi 2019). It was 0.4 to 0.5 eV too small into BN from three dichalcogenides (Ulstrup 2019, Sushko 2020, Magorrian 2022), and 0.4 too large from MoSe₂ into PbI₂ (Xiao 2020). From WS₂ into GaS it is 0.97 eV, against 0.58 for stoichiometric GaS and 0.92 for a sulphur-poor film (Lu 2021). The least change below is a guess from those misses. No binding energy was checked.", "properties": {"barrier for electrons": {"bar": "unchecked", "least_change_taken_as_resolved": "0.6 eV"}}, "failed": {"barrier for holes": "an error in a change of 1.12 eV, against a bar of 0.35 and 1.07 for predicting no change, mostly through three doubtful measurements among nine"}}, "first": {"name": "PtO2", "formula": "PtO2", "structure_type": "octahedra, like CdI₂", "edges_against_the_facing_vacuum_eV": {"r2SCAN": {"valence": -7.298, "conduction": -5.162}, "HSE06": {"valence": -8.283, "conduction": -4.818}, "HSE06_with_spin_orbit_shift": {"valence": -8.257, "conduction": -4.794}}, "edges_in_this_cell's_zone": ["0.32 Å⁻¹ from Γ", "0.78 Å⁻¹ from Γ"], "gap_eV": 3.463, "least_direct_gap_eV": 3.886, "vacuum_rise_from_far_to_facing_side_eV": -0.0, "before_relaxing": {"symbols": ["O", "Pt", "O"], "cell": [[2.8886, 0.0, 0.0], [-1.4443, 2.501601, 0.0], [0.0, 0.0, 16.279529]], "positions": [[-0.0, 1.667734, 7.0], [0.0, 0.0, 8.139765], [1.4443, 0.833867, 9.279529]]}, "relaxed": {"symbols": ["O", "Pt", "O"], "cell": [[3.106927, 0.0, 0.0], [-1.553464, 2.690678, 0.0], [0.0, 0.0, 15.89357]], "positions": [[-0.0, 1.793785, 7.0], [-0.0, 0.0, 7.946785], [1.553464, 0.896893, 8.89357]]}}, "second": {"name": "phosphorene", "formula": "P", "structure_type": "puckered, like black phosphorus", "edges_against_the_facing_vacuum_eV": {"r2SCAN": {"valence": -5.189, "conduction": -4.121}, "HSE06": {"valence": -5.442, "conduction": -3.887}, "HSE06_with_spin_orbit_shift": {"valence": -5.441, "conduction": -3.887}}, "edges_in_this_cell's_zone": ["0.09 Å⁻¹ from Γ", "Γ"], "gap_eV": 1.554, "least_direct_gap_eV": 1.555, "vacuum_rise_from_far_to_facing_side_eV": 0.0, "before_relaxing": {"symbols": ["P", "P", "P", "P"], "cell": [[3.2956, 0.0, 0.0], [0.0, 4.5368, 0.0], [0.0, 0.0, 16.0972]], "positions": [[0.0, 0.362944, 9.0972], [1.6478, 1.905456, 9.0972], [1.6478, 2.631344, 7.0], [0.0, -0.362944, 7.0]]}, "relaxed": {"symbols": ["P", "P", "P", "P"], "cell": [[3.280529, 0.0, 0.0], [0.0, 4.582374, 0.0], [0.0, 0.0, 16.082284]], "positions": [[0.0, 0.414175, 9.082284], [1.640265, 1.877012, 9.082284], [1.640265, 2.705361, 7.0], [0.0, 4.168199, 7.0]]}}, "alignment": null, "barriers_from_first_into_second_eV": null, "stack": {"principal_strains": [[0.0047, -0.0019], [0.0053, -0.0014]], "spacing_A": 3.001, "rigid_binding_meV_per_A2": 18.6, "rise_of_second_sheet_by_the_dipole_eV": null, "before_relaxing": {"symbols": ["O", "Pt", "O", "O", "Pt", "O", "O", "Pt", "O", "O", "Pt", "O", "O", "Pt", "O", "O", "Pt", "O", "O", "Pt", "O", "O", "Pt", "O", "O", "Pt", "O", "O", "Pt", "O", "O", "Pt", "O", "O", "Pt", "O", "O", "Pt", "O", "O", "Pt", "O", "O", "Pt", "O", "O", "Pt", "O", "O", "Pt", "O", "O", "Pt", "O", "P", "P", "P", "P", "P", "P", "P", "P", "P", "P", "P", "P", "P", "P", "P", "P", "P", "P", "P", "P", "P", "P", "P", "P", "P", "P", "P", "P", "P", "P", "P", "P", "P", "P", "P", "P", "P", "P", "P", "P"], "cell": [[11.25523, 0.0, 0.0], [-1.726099, 13.407323, 0.0], [0.0, 0.0, 21.038635]], "positions": [[8.659492, 3.97254, 7.0], [9.958679, 5.213959, 7.948176], [8.227307, 5.710526, 8.896351], [7.792488, 0.993135, 7.0], [9.091675, 2.234554, 7.948176], [7.360304, 2.731121, 8.896351], [7.36294, 9.186499, 7.0], [8.662127, 10.427918, 7.948176], [6.930756, 10.924485, 8.896351], [6.495937, 6.207094, 7.0], [7.795124, 7.448513, 7.948176], [6.063753, 7.94508, 8.896351], [5.628933, 3.227689, 7.0], [6.92812, 4.469108, 7.948176], [5.196749, 4.965675, 8.896351], [4.76193, 0.248284, 7.0], [6.061117, 1.489703, 7.948176], [4.329745, 1.98627, 8.896351], [5.199386, 11.421053, 7.0], [6.498573, 12.662472, 7.948176], [4.767201, 13.159039, 8.896351], [4.332382, 8.441648, 7.0], [5.631569, 9.683067, 7.948176], [3.900198, 10.179634, 8.896351], [3.465378, 5.462243, 7.0], [4.764566, 6.703661, 7.948176], [3.033194, 7.200229, 8.896351], [2.598375, 2.482838, 7.0], [3.897562, 3.724256, 7.948176], [2.166191, 4.220824, 8.896351], [0.005272, 12.910756, 7.0], [3.030558, 0.744851, 7.948176], [1.299187, 1.241419, 8.896351], [2.168827, 10.676202, 7.0], [3.468014, 11.91762, 7.948176], [1.736643, 12.414188, 8.896351], [1.301824, 7.696797, 7.0], [2.601011, 8.938215, 7.948176], [0.869639, 9.434783, 8.896351], [0.43482, 4.717392, 7.0], [1.734007, 5.95881, 7.948176], [0.002636, 6.455377, 8.896351], [10.823047, 1.737987, 7.0], [0.867004, 2.979405, 7.948176], [10.390862, 3.475972, 8.896351], [8.229944, 12.165904, 7.0], [0.0, 0.0, 7.948176], [9.523859, 0.496567, 8.896351], [-0.861731, 9.931351, 7.0], [0.437456, 11.172769, 7.948176], [-1.293916, 11.669336, 8.896351], [9.526495, 6.951945, 7.0], [-0.429548, 8.193364, 7.948176], [9.094311, 8.689931, 8.896351], [8.269696, 10.653496, 11.956351], [8.504894, 8.456756, 11.956351], [9.177677, 7.972031, 14.038635], [0.063472, 8.456756, 14.038635], [2.642081, 10.653496, 11.956351], [2.877279, 8.456756, 11.956351], [3.550062, 7.972031, 14.038635], [5.691087, 8.456756, 14.038635], [6.36387, 7.972031, 11.956351], [6.599068, 5.775291, 11.956351], [7.27185, 5.290567, 14.038635], [9.412876, 5.775292, 14.038635], [10.085659, 5.290567, 11.956351], [10.320857, 3.093827, 11.956351], [10.993639, 2.609102, 14.038635], [1.879435, 3.093827, 14.038635], [0.736255, 7.972031, 11.956351], [0.971453, 5.775291, 11.956351], [1.644235, 5.290567, 14.038635], [3.785261, 5.775292, 14.038635], [4.458044, 5.290567, 11.956351], [4.693242, 3.093827, 11.956351], [5.366024, 2.609102, 14.038635], [7.50705, 3.093827, 14.038635], [8.179833, 2.609102, 11.956351], [8.415031, 0.412362, 11.956351], [7.361714, 13.334961, 14.038635], [11.228839, 0.412362, 14.038635], [2.552218, 2.609102, 11.956351], [2.787416, 0.412362, 11.956351], [1.734099, 13.334961, 14.038635], [5.601224, 0.412362, 14.038635], [4.547908, 13.33496, 11.956351], [4.783105, 11.13822, 11.956351], [5.455888, 10.653496, 14.038635], [7.596913, 11.138221, 14.038635], [-1.079708, 13.33496, 11.956351], [-0.84451, 11.13822, 11.956351], [-0.171727, 10.653496, 14.038635], [1.969298, 11.138221, 14.038635]]}, "relaxed": {"symbols": ["O", "Pt", "O", "O", "Pt", "O", "O", "Pt", "O", "O", "Pt", "O", "O", "Pt", "O", "O", "Pt", "O", "O", "Pt", "O", "O", "Pt", "O", "O", "Pt", "O", "O", "Pt", "O", "O", "Pt", "O", "O", "Pt", "O", "O", "Pt", "O", "O", "Pt", "O", "O", "Pt", "O", "O", "Pt", "O", "O", "Pt", "O", "O", "Pt", "O", "P", "P", "P", "P", "P", "P", "P", "P", "P", "P", "P", "P", "P", "P", "P", "P", "P", "P", "P", "P", "P", "P", "P", "P", "P", "P", "P", "P", "P", "P", "P", "P", "P", "P", "P", "P", "P", "P", "P", "P"], "cell": [[11.25523, 0.0, 0.0], [-1.726099, 13.407323, 0.0], [0.0, 0.0, 21.005773]], "positions": [[8.688847, 3.957735, 7.007302], [9.990054, 5.197636, 7.950531], [8.263709, 5.689974, 8.893608], [7.821311, 0.977041, 7.011556], [9.123996, 2.216681, 7.950572], [7.394978, 2.706228, 8.894625], [7.391522, 9.171139, 7.008815], [8.693576, 10.411195, 7.949866], [6.965222, 10.90192, 8.893884], [6.524672, 6.189643, 7.014435], [7.828965, 7.42954, 7.950552], [6.102711, 7.918868, 8.897393], [5.655398, 3.208205, 7.020094], [6.961456, 4.449102, 7.956173], [5.236241, 4.939716, 8.907492], [4.789663, 0.225321, 7.021842], [6.092973, 1.467719, 7.959681], [4.364038, 1.957131, 8.909829], [5.226878, 11.402516, 7.018058], [6.532772, 12.64291, 7.95298], [4.808601, 13.133314, 8.902833], [4.359491, 8.420669, 7.020714], [5.664116, 9.662267, 7.958502], [3.936549, 10.151751, 8.910194], [3.494007, 5.439725, 7.023343], [4.796434, 6.680889, 7.961961], [3.067612, 7.17243, 8.908551], [2.627885, 2.465106, 7.025121], [3.929298, 3.701205, 7.968503], [2.20185, 4.199152, 8.911617], [0.037638, 12.890904, 7.019213], [3.063036, 0.721303, 7.96465], [1.333449, 1.217463, 8.908771], [2.198119, 10.656635, 7.025509], [3.49987, 11.894689, 7.966558], [1.772034, 12.390051, 8.910261], [1.33286, 7.678651, 7.021455], [2.63323, 8.914791, 7.966755], [0.905413, 9.411875, 8.911213], [0.468089, 4.698274, 7.017676], [1.767017, 5.936335, 7.964029], [0.033986, 6.433184, 8.903467], [10.857163, 1.727529, 7.014134], [0.900784, 2.960893, 7.966537], [10.419568, 3.460156, 8.897094], [8.261508, 12.153529, 7.007034], [0.032494, -0.016586, 7.954661], [9.560566, 0.47778, 8.893771], [-0.827478, 9.916939, 7.01643], [0.471212, 11.152284, 7.966654], [-1.265301, 11.65069, 8.900009], [9.559887, 6.941873, 7.009284], [-0.395938, 8.176125, 7.960612], [9.127516, 8.673426, 8.894117], [8.239448, 10.666991, 11.904624], [8.459388, 8.470299, 11.934104], [9.145194, 7.983384, 14.01543], [0.041029, 8.468357, 13.984646], [2.587349, 10.687386, 11.882635], [2.842295, 8.492497, 11.890469], [3.481236, 8.010527, 13.994408], [5.631375, 8.503049, 14.032749], [6.302506, 8.019647, 11.947476], [6.54363, 5.823429, 11.893867], [7.221892, 5.326451, 13.983409], [9.377071, 5.789479, 13.979775], [10.04906, 5.294982, 11.888111], [10.29726, 3.096649, 11.93551], [-0.288664, 2.616364, 14.021236], [1.859965, 3.114824, 13.981809], [0.688988, 7.986046, 11.883369], [0.946845, 5.788447, 11.890393], [1.592875, 5.307351, 13.987969], [3.739193, 5.816315, 13.997641], [4.389691, 5.334701, 11.901713], [4.659014, 3.138762, 11.892625], [5.304036, 2.654905, 13.995349], [7.456857, 3.133289, 14.016041], [8.140528, 2.641691, 11.933231], [8.355019, 0.445689, 11.91071], [7.318577, 13.357155, 13.993531], [-0.056963, 0.420682, 13.982032], [2.50518, 2.632827, 11.879854], [2.75349, 0.437246, 11.884669], [1.668666, 13.362404, 13.986161], [5.542489, 0.45853, 14.02127], [4.473406, 13.385399, 11.93037], [4.74093, 11.188649, 11.890714], [5.401001, 10.698814, 13.988301], [7.55594, 11.164998, 13.990026], [-1.125264, 13.341296, 11.884491], [-0.860855, 11.142188, 11.912818], [-0.206946, 10.663077, 14.005207], [1.939839, 11.170217, 13.982233]]}}, "notes_on_the_results": {"why_null": "Values of alignment, barriers_from_first_into_second_eV and rise_of_second_sheet_by_the_dipole_eV that aren't known to be sound are left out."}, "run_times": ["relaxation in r²SCAN+rVV10, in our DFT code (94 atoms): 146 s on 16 vCPUs (Intel Xeon).", "single point in r²SCAN+rVV10, in our DFT code (94 atoms): 122 s on 16 vCPUs (Intel Xeon).", "single point in r²SCAN+rVV10, in our DFT code, 2 runs (40 to 54 atoms): 25 to 55 s each on 8 vCPUs (AMD EPYC)."]}